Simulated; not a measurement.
{"formula": "Cs6AuH2Br3", "space_group": "C2/m", "property": "effective masses", "method": {"name": "r²SCAN+rVV10 without spin–orbit coupling or phonons, as the bare bands' conductivity masses, averaged over each edge's carriers at 300 K", "program": "The DFT code and BoltzTraP2 26.3.1", "known_error": "We have no test on bands as narrow as its holes', whose masses depend strongly on the functional, and whose real carriers often hop as small polarons, while in our tests the electrons' masses of 12 semiconductors were 8% off HSE06's."}, "notes": ["A carrier's mass is the harmonic mean over directions.", "The distance to the next band is the least at one k-point, among the states within 0.1 eV of the edge.", "A density-of-states mass gives the effective density of states at 300 K, and can lie under the conductivity mass where a band isn't parabolic.", "Spin–orbit coupling on its heavy atoms can change the masses markedly.", "Values are capped at 50 mₑ. A heavier mass is only rough, and the interpolation's noise can make it far too light.", "Coordinates of k are in the reciprocal axes of the conventional cell.", "The remaining notes are on the crystal's structure and ground state.", "In our tests on compounds of Rh, Ir, Pd, Pt or Au with oxygen or a halogen, the gap in r²SCAN+rVV10 was typically 30 to 50% narrower than HSE06's, which may itself be too wide."], "values": {"electron_mass_mₑ": 0.59, "electron_masses_by_direction_mₑ": {"at 2° from c": 0.45, "along b": 0.51, "at 2° from the normal to the bc plane": 1.1}, "electron_density_of_states_mass_mₑ": 0.58, "effective_density_of_conduction_states_at_300_K_per_cm3": 1.1e+19, "conduction_bottom_at": "zone-boundary point k = (1, 0, −0.5)", "distance_to_the_next_conduction_band_eV": 0.22, "hole_mass_mₑ": 21, "hole_masses_by_direction_mₑ": {"along b": 9.7, "along c": 34, "normal to the bc plane": "over 50"}, "hole_density_of_states_mass_mₑ": 17, "effective_density_of_valence_states_at_300_K_per_cm3": 1.7e+21, "valence_top_at": "zone-boundary point k = (0.5, 0.5, −0.5)", "distance_to_the_next_valence_band_eV": 0.01}, "structure": {"cell": {"a": 21.368, "b": 4.906, "c": 9.865, "beta": 103.54}, "sites": [["Cs", "4i", 0.1689, 0, 0.1076], ["Cs", "4i", 0.1736, 0, 0.569], ["Cs", "4i", 0.4874, 0, 0.7444], ["Au", "2a", 0, 0, 0], ["H", "4i", 0.3286, 0, 0.6589], ["Br", "2c", 0, 0, 0.5], ["Br", "4i", 0.3388, 0, 0.167]], "relaxed_in": "r²SCAN+rVV10", "starting_structure": "a calculated one from the Alexandria database"}, "ground_state": {"method": "r²SCAN+rVV10", "program": "dft", "energy_above_hull_meV_per_atom": 62, "magnetic_order": "none"}, "notes_on_the_results": {"notes": ["Holes, whose edge lies at the zone-boundary point k = (0.5, 0.5, −0.5): 9.71 mₑ along b, 33.6 along c and 140 normal to the bc plane, with a harmonic mean of 21.4. Their density-of-states mass, with all bands and valleys, is 16.8 mₑ. At the edge's own wavevector, the next band lies 0.02 eV lower. Among the states within 0.1 eV of the edge, that vertical distance falls to about 0.01 eV."]}, "run_times": {"this_property": ["r²SCAN+rVV10 single point with band energies, 5 runs (12 atoms, 24 k-points): from 10 s (bands at 36 k-points) to 29 s (bands at 320 k-points) on 16 vCPUs (Intel Xeon), summing to 1.9 min.", "BoltzTraP2, band interpolation and Boltzmann transport (12 atoms, 4 bands, 446 irreducible k-points): 4 s on 4 vCPUs (AMD EPYC).", "Together these used 31 vCPU-minutes."]}}